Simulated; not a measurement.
{"formula": "AuGaI4", "space_group": "I-4", "property": "refractive index and optical absorption", "method": {"name": "r²SCAN with spin–orbit coupling, by independent particles, with the shift that would give HSE06's gap without the coupling, and without excitons, local fields or phonons", "program": "dft", "known_error": "In our tests it missed 15 measured gaps of compounds of Tl, Pb or Bi by 0.4 eV on average, mostly too low, and eight refractive indices were 4% too high."}, "notes": ["Each transition is smeared by 0.1 eV, which limits how well an onset is placed.", "The onsets share the error of HSE06's gap. In our tests on 31 oxides and halides of Zn, Cd, Ga, In, Ge, Sn or Sb, HSE06's gap was nearly always narrower than the measured one, by 0.55 eV on average.", "The remaining notes are on the crystal's structure and ground state.", "In our tests on compounds of Rh, Ir, Pd, Pt or Au with oxygen or a halogen, the gap in r²SCAN+rVV10 was typically 30 to 50% narrower than HSE06's, which may itself be too wide.", "With spin–orbit coupling a gap in r²SCAN+rVV10 is usually too narrow, so it needn't be nearer the real one than the gap without."], "values": {"refractive_index_at_long_wavelengths": 2.28, "electronic_permittivity": 5.18, "refractive_index_at_589_nm": 2.44, "refractive_index_at_589_nm_by_polarisation": {"across c": 2.44, "along c": 2.46}, "birefringence_at_long_wavelengths": 0.005, "birefringence_at_589_nm": 0.024, "abbe_number": null, "onset_of_direct_absorption_at_1_per_μm_eV": 2.62, "onset_above_band_gap_eV": 0.02, "onset_of_direct_absorption_at_10_per_μm_eV": 3.07, "direct_absorption_at_589_nm_per_μm": 0, "efficiency_of_an_ideal_solar_cell_0.5_μm_thick_by_direct_absorption_percent": 9.9}, "structure": {"cell": {"a": 6.182, "c": 11.661}, "sites": [["Au", "2a", 0, 0, 0], ["Ga", "2c", 0, 0.5, 0.25], ["I", "8g", 0.2257, 0.238, 0.3727]], "relaxed_in": "r²SCAN+rVV10", "starting_structure": "a calculated one, made by putting other elements into a structure from the Materials Project or the Crystallography Open Database and relaxing it with the learned potential PET-OMat"}, "ground_state": {"method": "r²SCAN+rVV10", "program": "dft", "energy_above_hull_meV_per_atom": 28, "magnetic_order": "none"}, "notes_on_the_results": {"notes": ["Every transition is moved up by 0.62 eV, which without the coupling would make the least direct gap 2.86 eV, as in HSE06. The coupling narrows r²SCAN's least direct gap by 0.26 eV, to 1.98 eV, which the shift makes 2.60 eV. It narrows r²SCAN's band gap by 0.26 eV, and the same change turns the 2.86 eV in HSE06 into 2.60 eV.", "The polarisations' onsets lie close together: their spread, from where one reaches 1 per μm to where all do, is 0.01 eV.", "Up to 10 eV, the mean ε₂, smoothed by 0.1 eV, has peaks of 3.0 at 3.3 eV, 5.7 at 4.3 eV, 5.6 at 5.8 eV and 7.0 at 7.7 eV.", "The mean index rises by 0.2102 from 656 to 486 nm, for an Abbe number of 6.9, which doesn't count, since the crystal absorbs at or near those wavelengths.", "Sunlight (AM1.5G) offers 5.1 mA/cm² above the band gap of 2.60 eV, of which a film 500 nm thick on a mirror, with no reflection at its front, absorbs 4.7. With only the radiative loss of a perfect absorber with that gap, a film's efficiency would be 9.9%.", "Without the coupling, by the same functional and shift, absorption would reach 1 per μm at 2.86 eV, which is at its band gap of 2.86 eV; the index at 589 nm would be 2.41; the Abbe number would be 9.3; a film's efficiency would be 6.0%."]}, "run_times": {"this_property": ["r²SCAN single point, 2 runs (6 atoms): 8 s (200 k-points) and 10 s (4×4×4 k-mesh) on 4 vCPUs.", "r²SCAN single point with band energies, 2 runs (6 atoms, 4×4×4 k-mesh): 5 s (bands at 3 k-points) and 10 s (bands at 62 k-points) on 4 vCPUs (AMD EPYC).", "HSE06 single point with band energies (6 atoms, 4×4×4 k-mesh, bands at 2 k-points): 25 s on 16 vCPUs (Intel Xeon).", "r²SCAN+SOC single point with band energies (6 atoms, 4×4×4 k-mesh, with a search for the band edges over many further k-points): 11 s on 16 vCPUs (Intel Xeon).", "r²SCAN+SOC single point with independent-particle optics (6 atoms, 4×4×4 k-mesh, 16×16×16 k-mesh for the optics, 178 bands): 12 min on 16 vCPUs (Intel Xeon).", "r²SCAN single point with independent-particle optics (6 atoms, 4×4×4 k-mesh, 16×16×16 k-mesh for the optics, 89 bands): 2.1 min on 16 vCPUs (Intel Xeon).", "r²SCAN single point with independent-particle optics (6 atoms, 75 k-points, 89 bands, k·p interpolation between the k-points): 19 s on 4 vCPUs (AMD EPYC).", "Together these used 3.9 vCPU-hours."]}}